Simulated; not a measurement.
{"formula": "CoPt4", "space_group": "I4/m", "property": "relaxed structure and formation energy", "method": {"name": "r²SCAN", "program": "dft", "known_error": "On magnetic metals in our tests, it missed measured formation enthalpies by 0.08 eV per atom and volumes by 2% on average. Its competing phases and elements may have used one too. Put on one zero, their energies agreed within 0.13 meV per atom in nine of ten, but about one magnetic run in fifty ended in another state."}, "notes": ["A learned potential took the relaxation's first steps, and DFT finished it. No distortion of lower symmetry was looked for, except any that an order of spins or orbitals brings, so the crystal may be unstable against one.", "The values with spin–orbit coupling rest on a further run, with no atom moved and the spins started along c. All the others leave it out.", "The hull is built from a list of measured and predicted phases of these elements, in the same method. Most of those were relaxed by a learned potential and then loosely by DFT, which in a few left the potential's cell as it was.", "In our tests the cohesive energies of 22 transition metals missed by 0.4 eV per atom on average, and a compound carries its elements' errors in proportion.", "The states at the Fermi level are averaged over about 0.1 eV.", "The formation energy is relative to ferromagnetic fcc Co (lower in r²SCAN than its usual form) and fcc Pt.", "r²SCAN puts the magnetic metals Cr, Fe and Co too low in energy beside many of their compounds, so one that has been made can seem unstable, most of all where that element is among its competing phases. In our tests, the formation energies of CoSb, Co₂P, Zr₂Co, HfCo₂, FeGe, FeSi and Cr₃Si lay about 0.1 to 0.2 eV per atom above measured ones, but those of Pt's alloys with Cr or Fe (CrPt₃, FePt, FePt₃ and Fe₃Pt) lay about as far below.", "r²SCAN can give a metal moments that are too large, or that the real one lacks, and can choose the wrong order."], "structure": {"cell": {"a": 6.136, "c": 3.897}, "sites": [["Co", "2a", 0, 0, 0], ["Pt", "8h", 0.2023, 0.3966, 0]], "relaxed_in": "r²SCAN", "before_relaxation": {"source": "a calculated one from the Alexandria database", "space_group": "I4/m", "cell": {"a": 6.176, "c": 3.907}, "sites": [["Co", "2a", 0, 0, 0], ["Pt", "8h", 0.203, 0.3965, 0]]}}, "values": {"formation_energy_eV_per_atom": -0.076, "energy_above_hull_meV_per_atom": 38, "cohesive_energy_eV_per_atom": 5.57, "band_gap_eV": 0.0, "states_at_fermi_level_per_eV_per_atom": 0.89, "unenhanced_sommerfeld_coefficient_mJ_per_K2_per_mol_of_atoms": 2.11, "density_g_per_cm3": 19.0, "volume_Å3_per_atom": 14.67, "magnetic_order": "ferromagnetic", "kind_of_order_is_decided_in_this_method": true, "net_moment_μB_per_formula_unit": 3.69, "formation_energy_with_spin_orbit_eV_per_atom": -0.067, "band_gap_with_spin_orbit_eV": 0.0, "states_at_fermi_level_with_spin_orbit_per_eV_per_atom": 0.98, "dimensions_of_bonding": 3, "is_polar": false, "nearest_neighbours_Å": {"Pt–Pt": 2.72, "Co–Pt": 2.73}, "neighbours": {"Co": "12 Pt (4 at 2.73 and 8 at 2.75 Å) [cuboctahedron]", "Pt": "9 Pt at 2.72 to 2.79 Å and 3 Co (1 at 2.73 and 2 at 2.75 Å) [cuboctahedron]"}, "shortest_distances_of_other_pairs_Å": {"Co–Co": 3.9}, "lowest_mixture_of_other_formulas": [{"formula": "Co2Pt7", "space_group": "Fmmm", "share_of_atoms": 0.8, "formation_energy_eV_per_atom": -0.123, "structure_is_by_analogy": true}, {"formula": "CoPt8", "space_group": "I4/mmm", "share_of_atoms": 0.2, "formation_energy_eV_per_atom": -0.078, "structure_is_from": "OQMD"}], "energy_above_that_mixture_meV_per_atom": 38}, "notes_on_the_results": {"notes": ["Another structure of this formula, one from Alexandria in space group I4/mmm, lies 5 meV per atom below the crystal. That structure has a formation energy of −0.081 eV per atom and 14.6 Å³ per atom, and is listed with 5 atoms in its primitive cell. On its own mesh of k-points, that structure's gap is zero in r²SCAN."]}, "run_times": {"relaxation_and_ground_state": ["The learned potential PET-OMat, first guess at the structure, which DFT may not use (5 atoms): 10 s on 4 vCPUs (AMD EPYC).", "r²SCAN single point, 6 runs: from 9 s (5 atoms, 160 k-points, spin-polarised) to 23 s (5 atoms, 1,215 k-points, spin-polarised) on 4 vCPUs (AMD EPYC), summing to 90 s.", "r²SCAN single point, 6 runs (spin-polarised): from 12 s (10 atoms, 320 k-points, light settings) to 26 s (10 atoms, 648 k-points) on 16 vCPUs (AMD EPYC), summing to 1.8 min.", "r²SCAN relaxation, 2 runs (spin-polarised): 12 s (5 atoms, 500 k-points, 5 steps) and 17 s (10 atoms, 288 k-points, 4 steps) on 16 vCPUs (AMD EPYC).", "r²SCAN single point (5 atoms, 640 k-points, spin-polarised, light settings): 30 s on 4 vCPUs (AMD EPYC).", "r²SCAN single point with band energies (5 atoms, 1,215 k-points, bands at 411 k-points, spin-polarised): 19 s on 16 vCPUs (AMD EPYC).", "r²SCAN single point with density of states (5 atoms, 360 k-points, 2,880-point k-mesh for the density of states, spin-polarised): 15 s on 16 vCPUs (AMD EPYC).", "r²SCAN+SOC single point with density of states (5 atoms, 360 k-points, 2,880-point k-mesh for the density of states): 64 s on 16 vCPUs (AMD EPYC).", "Together these used 71 vCPU-minutes."]}}